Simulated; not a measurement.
{"formula": "Mo4P3", "space_group": "Pnma", "property": "orbital make-up of the electronic states", "method": {"name": "r²SCAN, with Löwdin's projections of the states", "program": "our DFT code", "known_error": "In our tests on 61 crystals, our DFT code and VASP agreed within 0.05 eV on a centre and 1 point on a share nine times in ten, but another choice of orbitals often changes a share by 10 to 60% of itself, and typically moves a centre by 0.1 eV, or by 0.3 for an early metal's d and 0.7 for a metal's p."}, "notes": ["Our DFT code projects the states on free atoms' orbitals, made orthogonal by Löwdin's method, and our own script averages over energy, so counts and shares are approximate.", "A shell's centre is the mean energy of the middle 80% of its filled states, over all its element's atoms, and its marks are the means around their 10% and 90% points. Its count includes its share of the bonds, so a formally empty shell has one too.", "Energies are from the Fermi level, and states are counted down to −17 eV. A shell may have gaps between its marks, so its centre is a mean and needn't be a level. Weight in a distant band can pull a mark far out, and the centre too.", "Densities of states are of both spins, and are converged to about 5%, except beside narrow peaks and in dips. Those at the Fermi level are averaged over about 0.1 eV, so beside a steep edge they take in its tail.", "The rest of the states lies in shells that aren't named, such as most elements' outer s, or in no orbital, as between the atoms. Most metals' empty p shells aren't projected on, so their neighbours' counts and shares take in part of that weight."], "structure": {"cell": {"a": 12.444, "b": 3.169, "c": 20.389}, "sites": [["Mo", "4c", 0.0086, 0.25, 0.1721], ["Mo", "4c", 0.0951, 0.25, 0.5338], ["Mo", "4c", 0.1198, 0.25, 0.3107], ["Mo", "4c", 0.1961, 0.25, 0.7728], ["Mo", "4c", 0.2981, 0.25, 0.6134], ["Mo", "4c", 0.2976, 0.25, 0.9152], ["Mo", "4c", 0.3841, 0.25, 0.1464], ["Mo", "4c", 0.401, 0.25, 0.4725], ["P", "4c", 0.0175, 0.25, 0.7253], ["P", "4c", 0.0415, 0.25, 0.4196], ["P", "4c", 0.1988, 0.25, 0.2046], ["P", "4c", 0.2462, 0.25, 0.0275], ["P", "4c", 0.32, 0.25, 0.3628], ["P", "4c", 0.4824, 0.25, 0.581]], "relaxed_in": "r²SCAN", "starting_structure": "a measured one from the Crystallography Open Database"}, "values": {"filled_shells": {"Mo 4d": {"electrons_per_atom": 5.4, "centre_eV": -3.04, "lower_mark_eV": -7.2, "upper_mark_eV": -0.6}, "P 3p": {"electrons_per_atom": 3.4, "centre_eV": -4.97, "lower_mark_eV": -6.9, "upper_mark_eV": -2.5}}, "states_at_the_fermi_level_per_eV_per_atom": 0.51, "mean_states_per_eV_per_atom_in_ranges_from_the_fermi_level": {"−1.5 to 0 eV": 0.62, "−0.3 to 0 eV": 0.62, "0 to 0.3 eV": 0.47, "0 to 1.5 eV": 0.54}, "shares_at_the_fermi_level_percent": {"Mo 4d": 86, "P 3p": 7, "the rest": 7}, "states_at_the_fermi_level_per_eV_per_atom_of_its_element": {"Mo 4d": 0.77, "P 3p": 0.082}}, "ground_state": {"method": "r²SCAN", "program": "our DFT code", "energy_above_hull_meV_per_atom": 23, "magnetic_order": "none"}, "notes_on_the_results": {"notes": ["Within 1.5 eV of the Fermi level the density of states, per eV and atom and averaged over about 0.1 eV, is highest (0.70) at the lower end of that range. Within 1.5 eV of the Fermi level it is lowest (0.41) at +0.35 eV."]}, "run_times": {"this_property": ["Our DFT code, r²SCAN single point with density of states (56 atoms, 99 k-points, 504-point k-mesh for the density of states): 9.2 min on 16 vCPUs (AMD EPYC)."]}}